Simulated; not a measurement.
{"formula": "C24H32N6O2S4", "space_group": "P-1", "property": "spin–orbit splittings at the band edges", "method": {"name": "r²SCAN with spin–orbit coupling", "program": "dft", "known_error": "In our tests on 11 semiconductors with no atom heavier than tellurium, r²SCAN's split-off energies were typically 5% under the measured ones (in Carrier and Wei, arXiv:cond-mat/0403409), while its gaps are usually too narrow, and its spin splittings have had only one test against measurement (Sakano et al., arXiv:1205.3005)."}, "notes": ["The bands, and so the gap, were made self-consistent with spin–orbit coupling, with no atom moved.", "The crystal has an inversion, which with time reversal keeps every level twofold, so no band's spins are split.", "Coordinates of k are in the reciprocal axes of the conventional cell.", "The remaining notes are on the crystal's structure and ground state.", "In a crystal of molecules, the gap in r²SCAN+rVV10 was typically 35 to 45% narrower than by G₀W₀ in our tests."], "caution": "The crystal's structure or ground state is in some doubt; see the notes after the results.", "values": {"r²SCAN_gap_without_the_coupling_eV": 2.06, "r²SCAN_gap_with_the_coupling_eV": 2.06, "valence_top_at": "zone-boundary point k = (0, 0, 0.5)", "conduction_bottom_at": "Γ", "valence_spin_splitting_meV": 0, "valence_spin_splitting_coefficient_α_eV_Å": 0, "conduction_spin_splitting_meV": 0, "conduction_spin_splitting_coefficient_α_eV_Å": 0}, "structure": {"cell": {"a": 6.011, "b": 9.668, "c": 11.893, "alpha": 97.26, "beta": 93.49, "gamma": 98.08}, "sites": [["C", "2i", 0.0967, 0.2399, 0.1449], ["C", "2i", 0.119, 0.3622, 0.0937], ["C", "2i", 0.0926, 0.0553, 0.5145], ["C", "2i", 0.1762, 0.9941, 0.1585], ["C", "2i", 0.188, 0.1225, 0.0989], ["C", "2i", 0.2332, 0.3685, -0.0041], ["C", "2i", 0.2293, 0.6576, 0.592], ["C", "2i", 0.2974, 0.1288, -0.001], ["C", "2i", 0.3205, 0.251, 0.9477], ["C", "2i", 0.3589, 0.5413, 0.7524], ["C", "2i", 0.3902, 0.3984, 0.3904], ["C", "2i", 0.4005, 0.8631, 0.3162], ["H", "2i", -0.0524, 0.5458, 0.8687], ["H", "2i", -0.0096, 0.765, 0.778], ["H", "2i", 0.0263, 0.9789, 0.2054], ["H", "2i", 0.0934, 0.1529, 0.4776], ["H", "2i", 0.0731, 0.5848, 0.5914], ["H", "2i", 0.2084, 0.7624, 0.6327], ["H", "2i", 0.1814, 0.898, 0.1003], ["H", "2i", 0.2544, 0.4652, 0.9581], ["H", "2i", 0.21, 0.4604, 0.7337], ["H", "2i", 0.3274, 0.6218, 0.8206], ["H", "2i", 0.2664, 0.6654, 0.5044], ["H", "2i", 0.2772, 0.4515, 0.3402], ["H", "2i", 0.4241, 0.2327, 0.5672], ["H", "2i", 0.3612, 0.0365, -0.0404], ["H", "2i", 0.4063, 0.2541, 0.8703], ["H", "2i", 0.5009, 0.4923, 0.7808], ["O", "2i", 0.3307, 0.3496, 0.477], ["N", "2i", 0.2552, 0.0359, 0.5847], ["N", "2i", 0.4095, 0.604, 0.6511], ["N", "2i", 0.4256, 0.1446, 0.6087], ["S", "2i", 0.1898, 0.7302, 0.2829], ["S", "2i", 0.4245, 0.0233, 0.2598]], "relaxed_in": "r²SCAN+rVV10", "starting_structure": "a measured one from the Crystallography Open Database"}, "ground_state": {"method": "r²SCAN+rVV10", "program": "dft", "energy_above_hull_meV_per_atom": 210, "magnetic_order": "none"}, "notes_on_the_results": {"notes": ["Without the coupling, neither edge is a threefold level that lies clear of the other bands, so no split-off energy is given.", "The remaining notes are on the crystal's structure and ground state.", "The crystal's relaxation moved far from the starting structure.", "Its volume ends 8% smaller and its cell's b ends 6% shorter than in the measured structure from which it began. The calculation leaves out thermal and zero-point expansion."]}, "run_times": {"this_property": ["r²SCAN single point, 2 runs (68 atoms): 5 s (16 k-points) and 16 s (72 k-points) on 16 vCPUs (AMD EPYC).", "r²SCAN single point with band energies, 2 runs (68 atoms, 16 k-points): 11 s (bands at 29 k-points) and 35 s (bands at 86 k-points) on 16 vCPUs.", "r²SCAN+SOC single point with band energies (68 atoms, 16 k-points, with a search for the band edges over many further k-points): 19 s on 16 vCPUs (AMD EPYC).", "Together these used 23 vCPU-minutes."]}}